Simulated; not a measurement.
{"formula": "Sr2FeMoO6", "space_group": "P2_1/c", "property": "effective masses", "method": {"name": "r²SCAN+U without spin–orbit coupling or phonons, as the bare bands' conductivity masses, averaged over each edge's carriers at 300 K", "program": "The DFT code and BoltzTraP2 26.3.1", "known_error": "We have no test on magnets, whose masses depend strongly on the functional and the U."}, "notes": ["A carrier's mass is the harmonic mean over directions.", "The distance to the next band is the least at one k-point, among the states within 0.1 eV of the edge.", "A density-of-states mass is that of one band with both spins which would hold as many carriers.", "The moments are held in their order, which a real crystal may have lost at 300 K. Another order, even of nearly the same energy, can halve or double a heavy mass.", "These masses can depend strongly on the U, and with the same U two codes differed by a quarter in one of our tests. Real carriers in such a crystal may hop as small polarons, which are left out.", "Coordinates of k are in the reciprocal axes of the conventional cell.", "The remaining notes are on the crystal's structure and ground state.", "The gap in r²SCAN+U may be too narrow, but a U on Mo or W can also open a gap in a crystal that is really a metal.", "r²SCAN+U can choose the wrong magnetic order, or give one to a crystal that really has none."], "caution": "Some of these results are doubtful; see the notes after them.", "structure": {"cell": {"a": 5.588, "b": 5.571, "c": 9.708, "beta": 125.25}, "sites": [["Sr", "4e", 0.25, 0.0108, 0.7507], ["Fe", "2a", 0, 0, 0], ["Mo", "2d", 0.5, 0, 0.5], ["O", "4e", 0.2212, 0.2226, 0.4786], ["O", "4e", 0.2448, 0.7311, 0.4763], ["O", "4e", 0.2951, 0.0046, 0.2512]], "relaxed_in": "r²SCAN+U (U = 2.5 eV on Fe and 2.7 eV on Mo)", "starting_structure": "a calculated one from the Alexandria database"}, "values": {"electron_mass_mₑ": 0.76, "electron_masses_by_direction_mₑ": {"along b": 0.49, "along a": 0.55, "normal to the ab plane": 28}, "electron_density_of_states_mass_mₑ": 1.5, "effective_density_of_conduction_states_at_300_K_per_cm3": 4.8e+19, "conduction_bottom_at": "Γ", "distance_to_the_next_conduction_band_of_its_spin_eV": 0.0, "distance_to_the_conduction_bottom_of_the_other_spin_eV": 1.39, "hole_mass_mₑ": 2.1, "hole_masses_by_direction_mₑ": {"normal to the ab plane": 1.0, "along b": 3.6, "along a": 6.0}, "hole_density_of_states_mass_mₑ": 1.8, "effective_density_of_valence_states_at_300_K_per_cm3": 6.2e+19, "valence_top_at": "zone-boundary point k = (0.5, 0, −1)", "distance_to_the_next_valence_band_of_its_spin_eV": 0.08, "distance_to_the_valence_top_of_the_other_spin_eV": 1.15}, "ground_state": {"method": "r²SCAN+U", "program": "dft", "energy_above_hull_meV_per_atom": 0, "magnetic_order": "ferrimagnetic"}, "notes_on_the_results": {"notes": ["Two bands of one spin meet at the conduction bottom, to within 5 meV.", "The gap of these bands, 0.18 eV, is well under HSE06's, 0.30, but HSE06 can overstate the gaps of such compounds, so either may be the nearer.", "The real crystal may be a metal, without these band edges."]}, "run_times": {"this_property": ["r²SCAN+U single point with band energies, 7 runs (20 atoms, 150 k-points, spin-polarised): from 11 s (bands at 1 k-point) to 44 s (bands at 320 k-points) on 16 vCPUs (AMD EPYC), summing to 4.0 min.", "BoltzTraP2, band interpolation and Boltzmann transport (20 atoms, 4 bands, 742 irreducible k-points): 29 s on 4 vCPUs (AMD EPYC).", "Together these used 66 vCPU-minutes."]}}